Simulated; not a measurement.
{"formula": "K2MnZr2S6", "space_group": "C2/m", "property": "electric field gradients and quadrupole couplings", "method": {"name": "r²SCAN+rVV10", "program": "dft", "known_error": "In our tests on 74 crystals, none a known magnet or with a U, 83 quadrupole couplings lay typically 10% from the measured ones, but small ones can be far off, and in four salts with nearly degenerate d orbitals Fe's Mössbauer splittings were mostly 1.6 to 3 times too large."}, "notes": ["The gradients are for atoms at rest. Vzz is the tensor's principal value of largest size. A coupling is the size of eQVzz/h, for the isotope's tabulated quadrupole moment Q (Stone, IAEA, INDC(NDS)-0833, 2021). A site's number counts its element's sites in the structure's order.", "The gradients are those of the magnetic state, whose order, uneven filling of the orbitals or slight distortion can give a site a gradient or an asymmetry that the structure's symmetry forbids. Where it makes a site's atoms differ, the largest is given. An NQR line leaves out the hyperfine field of that order, which would split it.", "The remaining notes are on the crystal's structure and ground state.", "Without a U, the gap in r²SCAN+rVV10 of a compound with moments on an open d shell can be several times too narrow.", "r²SCAN+rVV10 can choose the wrong magnetic order, or give one to a crystal that really has none."], "values": {"sites": {"K": {"Vzz_1e21_V_per_m2": -2.29, "asymmetry": 0.09, "isotope": "39K", "quadrupole_coupling_size_MHz": 3.34, "highest_NQR_line_MHz": 1.67}, "Mn": {"Vzz_1e21_V_per_m2": 0.77, "asymmetry": 0.3, "Vzz_axis": "at 53° to its shortest bond (to S)", "isotope": "55Mn", "quadrupole_coupling_size_MHz": 6.16, "highest_NQR_line_MHz": 1.81}, "Zr": {"Vzz_1e21_V_per_m2": 0.192, "asymmetry": 0.07, "isotope": "91Zr", "quadrupole_coupling_size_MHz": 0.818, "highest_NQR_line_MHz": 0.245}, "S1": {"Vzz_1e21_V_per_m2": 1.2, "asymmetry": 0.13, "isotope": "33S", "quadrupole_coupling_size_MHz": 2.02, "highest_NQR_line_MHz": 1.01}, "S2": {"Vzz_1e21_V_per_m2": 1.17, "asymmetry": 0.05, "isotope": "33S", "quadrupole_coupling_size_MHz": 1.97, "highest_NQR_line_MHz": 0.984}}}, "structure": {"cell": {"a": 6.459, "b": 11.199, "c": 7.702, "beta": 105.88}, "sites": [["K", "4g", 0, 0.1642, 0], ["Mn", "2c", 0, 0, 0.5], ["Zr", "4h", 0, 0.3333, 0.5], ["S", "4i", 0.276, 0, 0.3071], ["S", "8j", 0.2324, 0.1689, 0.6929]], "relaxed_in": "r²SCAN+rVV10", "starting_structure": "a calculated one from the Alexandria database"}, "ground_state": {"method": "r²SCAN+rVV10", "program": "dft", "energy_above_hull_meV_per_atom": 0, "magnetic_order": "antiferromagnetic"}, "notes_on_the_results": {"notes": ["By Löwdin's projections, Mn's d orbitals hold 5.33 electrons, and dxy + dx²−y² − (dxz + dyz)/2 − dz² is +0.04, with z along the axis of Vzz. These counts move charge from anions to cations, so they compare only between sites with like neighbours, and to about 0.03 electron. A positive imbalance makes Vzz more positive, but uneven p orbitals, which aren't counted, often outweigh it."]}, "run_times": {"this_property": ["r²SCAN+rVV10 single point with electric field gradients (22 atoms, 90 k-points, spin-polarised): 64 s on 16 vCPUs (Intel Xeon).", "r²SCAN+rVV10 single point (22 atoms, 90 k-points, spin-polarised): 69 s on 16 vCPUs (Intel Xeon).", "Together these used 35 vCPU-minutes."]}}